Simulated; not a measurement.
{"formula": "K2PuHfS4", "space_group": "P2/m", "property": "Bader charges", "method": {"name": "r²SCAN, with Bader's analysis of the density", "program": "our DFT code", "known_error": "In our tests on over 100 crystals, our DFT code's and VASP's mean charges of an element differed by 0.01 e in the median, and by about 0.3 e at most, in perchlorates, where our DFT code's match a calculation with all the electrons."}, "notes": ["A Bader charge is not an oxidation state: in a salt it's usually smaller, and in an alloy it also counts how the atoms share the space.", "Our own script averages the atoms' charges, and gives any maximum of the density on a bond between two like atoms of a non-metal or metalloid to those atoms.", "Electrons between the atoms, as in an electride, count as an atom's unless the density has a maximum there.", "The values leave out spin–orbit coupling.", "The remaining notes are on the crystal's structure and ground state.", "A partly filled 5f shell has several states in r²SCAN, and a calculation can end in one that is up to 0.1 eV per atom above the lowest, with another gap and another ranking of the magnetic orders. In our tests, r²SCAN's volumes for metals with moments on plutonium ran from 6% too small to 10% too large.", "The ground state's moments on plutonium are the spins alone, without the orbital moments that spin–orbit coupling brings. The real moments on plutonium, and their order, may be quite different, and in many such metals they vanish.", "DFT can miss strong correlation in the 5f bands of plutonium, so the real states at the Fermi level may be quite different.", "r²SCAN can give a metal moments that are too large, or that the real one lacks, and can choose the wrong order."], "caution": "The crystal's structure or ground state is in some doubt; see the notes after the results.", "values": {"mean_charges_e": {"K": 0.8, "Pu": 1.65, "Hf": 2.15, "S": -1.35}, "mean_basin_volumes_Å3": {"K": 20.7, "Pu": 21.0, "Hf": 13.4, "S": 30.3}}, "structure": {"cell": {"a": 6.91, "b": 3.903, "c": 7.641, "beta": 106.8}, "sites": [["K", "1a", 0, 0, 0], ["K", "1e", 0.5, 0.5, 0], ["Pu", "1f", 0, 0.5, 0.5], ["Hf", "1g", 0.5, 0, 0.5], ["S", "2m", 0.2605, 0, 0.7035], ["S", "2n", 0.2878, 0.5, 0.3036]], "relaxed_in": "r²SCAN", "starting_structure": "a calculated one from the Alexandria database"}, "ground_state": {"method": "r²SCAN", "program": "our DFT code", "energy_above_hull_meV_per_atom": 29, "magnetic_order": "antiferromagnetic", "kind_of_order_is_decided_in_this_method": false}, "notes_on_the_results": {"notes": ["The remaining notes are on the crystal's structure and ground state.", "The magnetic order is undecided, since the lowest states are too close to rank with confidence.", "Spin–orbit coupling takes the ground state's density of states at the Fermi level from 0.38 to 0.70 per eV per atom. So large a change may come from a sharp peak, and is then unreliable."]}, "run_times": {"this_property": ["Our DFT code, r²SCAN single point with Bader charges (32 atoms, 140 k-points, spin-polarised): 8.2 min on 16 vCPUs (Intel Xeon)."]}}